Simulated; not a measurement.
{"formula": "Ta3Cr8Ga", "space_group": "P3m1", "property": "plasma frequency and Fermi velocity", "method": {"name": "r²SCAN", "program": "The DFT code and BoltzTraP2 26.3.1", "known_error": "In our tests on 28 metals, its plasma frequencies missed the measured ones by 13% in the median and were mostly too high, most of all in the magnets Fe and FeSn, at 1.7 and 2.6 times the measured."}, "notes": ["BoltzTraP2 interpolated the bands from 173 irreducible k-points. The sums over the Fermi surface are at 300 K, without spin–orbit coupling. The plasma frequency is Drude's, unscreened. All electrons are taken to have one mean free path λ, which isn't calculated. Correlations that make electrons heavier are left out.", "The remaining notes are on the crystal's structure and ground state.", "r²SCAN puts the magnetic metals Cr, Fe and Co too low in energy beside many of their compounds, so one that has been made can seem unstable, most of all where that element is among its competing phases."], "values": {"plasma_frequency_eV": 2.79, "rms_fermi_velocity_1e5_m_per_s": 2.81, "resistivity_times_mean_free_path_1e-16_ohm_m2": 19.4, "lowest_plasma_frequency_eV": 2.26, "highest_plasma_frequency_eV": 3.02, "resistivity_times_mean_free_path_along_best_axis_1e-16_ohm_m2": 17.7, "resistivity_times_mean_free_path_along_worst_axis_1e-16_ohm_m2": 23.9}, "structure": {"cell": {"a": 4.83, "c": 7.943}, "sites": [["Ta", "1a", 0, 0, 0], ["Ta", "1a", 0, 0, 0.3802], ["Ta", "1b", "1/3", "2/3", 0.5046], ["Cr", "1c", "2/3", "1/3", 0.4421], ["Cr", "1c", "2/3", "1/3", 0.942], ["Cr", "3d", 0.496, 0.504, 0.1899], ["Cr", "3d", 0.8358, 0.1642, 0.6928], ["Ga", "1b", "1/3", "2/3", 0.8768]], "relaxed_in": "r²SCAN", "starting_structure": "a calculated one, made by putting other elements into a structure from the Materials Project or the Crystallography Open Database and relaxing it with the learned potential PET-OMat"}, "ground_state": {"method": "r²SCAN", "program": "dft", "energy_above_hull_meV_per_atom": 193, "magnetic_order": "none"}, "notes_on_the_results": {"notes": ["The plasma frequency is 3.02 eV in the ab plane and 2.26 along c, with a root mean square of 2.79. On their own k-mesh, these sums have 0.50 states per eV and atom at the Fermi level.", "The resistivity times λ is 17.7 × 10⁻¹⁶ Ω m² in the ab plane and 23.9 along c, with a harmonic mean of 19.4."]}, "run_times": {"this_property": ["r²SCAN single point with band energies (12 atoms, 320 k-points, bands at 69 k-points): 35 s on 4 vCPUs (AMD EPYC).", "r²SCAN single point with band energies, 2 runs (12 atoms, 320 k-points): 18 s (bands at 173 k-points) and 38 s (bands at 320 k-points) on 16 vCPUs (AMD EPYC).", "BoltzTraP2, band interpolation and Boltzmann transport, 2 runs (12 atoms, 10 bands): 4 s (69 irreducible k-points) and 7 s (173 irreducible k-points) on 4 vCPUs (AMD EPYC).", "Together these used 18 vCPU-minutes."]}}